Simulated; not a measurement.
{"formula": "TbFe3(BO3)4", "space_group": "P3_121", "property": "magnetic ground state among collinear orders", "method": {"name": "r²SCAN+U (U = 2.5 eV on Fe)", "program": "our DFT code", "known_error": "On oxides and halides with a U in our tests, it told rightly whether a magnet has a net moment or is an antiferromagnet in 158 of 184, missed measured ordered moments by 0.3 μB on average, and gave an order to 10 of 11 that really have none. Its competing phases and elements may have used any of our builds. Put on one zero, their energies agreed within 0.13 meV per atom in nine of ten, but about one magnetic run in fifty ended in another state."}, "notes": ["The moments are spins alone, and a site's is that within a sphere whose radius is about 0.4 of its atom's shortest bond.", "A label such as Fe1 counts that element's sites, in the structure's order.", "Tb is calculated as trivalent, with its 4f electrons held in the core, so their moment and levels are left out. Its PAW file is pslibrary's, regenerated with an added f projector that was set by agreement with VASP.", "Tb's filled 4f level can really lie above the anions' bands, and narrow the gap greatly.", "In our tests on oxides, the gap in r²SCAN with a U missed measured ones by 0.5 eV on average, and was about as often too wide as too narrow."], "caution": "Some of these results are doubtful; see the notes after them.", "structure": {"cell": {"a": 9.535, "c": 7.578}, "sites": [["Tb", "3a", 0.3352, 0, "1/3"], ["Fe", "3a", 0.8835, 0, "1/3"], ["Fe", "6c", 0.2107, 0.663, 0.9869], ["B", "3b", 0.3317, 0, "5/6"], ["B", "3b", 0.7784, 0, "5/6"], ["B", "6c", 0.127, 0.6775, 0.4829], ["O", "3b", 0.1877, 0, "5/6"], ["O", "3b", 0.9221, 0, "5/6"], ["O", "6c", 0.0053, 0.5313, 0.8534], ["O", "6c", 0.1224, 0.8171, 0.5113], ["O", "6c", 0.1452, 0.4747, 0.1562], ["O", "6c", 0.1471, 0.7852, 0.1467], ["O", "6c", 0.2793, 0.699, 0.4544]], "relaxed_in": "r²SCAN+U (U = 2.5 eV on Fe)", "starting_structure": "a calculated one from the Materials Project"}, "values": {"magnetic_order_without_4f_moments": "antiferromagnetic", "kind_of_order_is_decided_in_this_method": true, "net_moment_without_4f_moments_μB_per_formula_unit": 0.0, "site_moments_without_4f_moments_μB": {"Fe1": [4.04, -4.04], "Fe2": [4.03, -4.03], "O3": [0.06, -0.06], "O4": [0.06, -0.06], "O6": [0.07, -0.07]}, "list_of_orders": [{"order": "the ground state's order (spins opposed in all of the Fe1–Fe1 pairs at 3.16 Å, all of the Fe1–Fe2 pairs at 4.32 Å and all of the Fe2–Fe2 pairs at 4.43 Å)", "energy_meV_per_magnetic_atom": -22}, {"order": "spins opposed in 2/3 of the Fe1–Fe1 pairs at 3.16 Å, 1/3 of the Fe1–Fe2 pairs at 4.32 Å and 2/3 of the Fe2–Fe2 pairs at 4.43 Å", "energy_meV_per_magnetic_atom": -18.3}, {"order": "spins opposed in all of the Fe1–Fe1 pairs at 3.16 Å, none of the Fe1–Fe2 pairs at 4.32 Å and all of the Fe2–Fe2 pairs at 4.43 Å", "energy_meV_per_magnetic_atom": -18.0}, {"order": "parallel spins", "energy_meV_per_magnetic_atom": 0}]}, "measured": ["The measured magnetic order of its Tb atoms is antiferromagnetic, at 2 K, by neutron diffraction, on a powder (Ritter et al., Journal of Physics: Condensed Matter, 2007). The calculation holds the 4f electrons of Tb in the core, and so leaves out their moments. Where those moments order, they can change the other spins' order too, so the calculated order may be one that the real crystal has only when it is warmer.", "The measured ordered moment of its Fe atoms is about 4.4 μB, at 2 K, by neutron diffraction, on a powder (Ritter et al., Journal of Physics: Condensed Matter, 2007).", "The measured ordered moment of its Tb atoms is about 8.6 μB, at 2 K, by neutron diffraction, on a powder (Ritter et al., Journal of Physics: Condensed Matter, 2007). The calculation holds the 4f electrons of Tb in the core, and so leaves out their moments.", "A real order can be non-collinear, or repeat over a longer distance than any of the few arrangements that are calculated.", "An ordered moment that is measured by neutrons includes the orbital part, and in an antiferromagnet is lowered by zero-point fluctuations of the spins, while a calculated one is the spin within a sphere."], "ground_state": {"method": "r²SCAN+U", "program": "our DFT code", "energy_above_hull_meV_per_atom": 18}, "notes_on_the_results": {"notes": ["By their coarse meshes of k-points, the list's energies can be several meV off.", "Spins are opposed in all of the Fe1–Fe1 pairs at 3.18 Å and in all of the Fe2–Fe2 pairs at 3.22 Å. The spins form alternating (001) layers, 2.5 Å apart.", "This is the lowest state found from 58 collinear starts. The list's distances and energies, per Fe, are from rougher runs with fewer k-points, on the structure relaxed from parallel spins. With the two compared states relaxed and with the full k-points, this state lies 23 meV per Fe below parallel spins. The list leaves out further states, from −17.9 up."]}}